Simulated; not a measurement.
{"formula": "CaFe3Si2", "space_group": "P6_3/mmc", "property": "magnetocrystalline anisotropy and orbital moments", "method": {"name": "r²SCAN with spin–orbit coupling, in the projected form, by second variation, summed by tetrahedra", "program": "dft", "known_error": "On 20 ferromagnetic metals in our tests, given their measured structures and orders, it had the measured easy direction for 16 and the anisotropy constant within a factor of two for 10, but another order can reverse its sign. r²SCAN has no unique form for spins that can tilt. On 60 random magnets with small cells, in the DFT code but with smearing, older PAW data and coarser k-meshes, the spin–orbit part in its multicollinear form, which we trust less, differed from the projected form's by a median of 21%, and had the other sign for 6. In the projected form, second variation came within 10% of self-consistent runs for 56 of the 58 of those that had both."}, "notes": ["These values belong to the calculated collinear order, which may well not be the real one, and another order would have others.", "The anisotropy field is 2K/M, the magnetic hardness is √(K/μ₀M²), and the bound on the energy product is for a coercivity as large as that field.", "The anisotropy is for 0 K, and includes the dipolar energy. We haven't tested the orbital moments against measurements.", "An element's sites are numbered as they come in the structure.", "The remaining notes are on the crystal's structure and ground state.", "r²SCAN puts the magnetic metals Cr, Fe and Co too low in energy beside many of their compounds, so one that has been made can seem unstable, most of all where that element is among its competing phases.", "r²SCAN can give a metal moments that are too large, or that the real one lacks, and can choose the wrong order."], "caution": "The crystal's structure or ground state is in some doubt; see the notes after the results.", "structure": {"cell": {"a": 3.957, "c": 13.901}, "sites": [["Ca", "2b", 0, 0, 0.25], ["Fe", "2a", 0, 0, 0], ["Fe", "4f", "1/3", "2/3", 0.068], ["Si", "4f", "1/3", "2/3", 0.6001]], "relaxed_in": "r²SCAN", "starting_structure": "a calculated one from the Alexandria database"}, "values": {"anisotropy_constant_MJ_per_m3": 0.34, "anisotropy_energy_meV_per_magnetic_atom": 0.067, "easy_axis": "c", "direction_is_clear_of_the_k_point_error": true, "anisotropy_field_T": 1.2, "magnetic_hardness_parameter": 0.9, "bound_on_the_energy_product_kJ_per_m3": 107, "spin_magnetisation_T": 0.73, "orbital_moments_μB": {"spins along c": {"Ca": 0.0, "Fe1": 0.045, "Fe2": 0.041, "Si": -0.002}, "spins along a": {"Ca": -0.003, "Fe1": 0.042, "Fe2": 0.039, "Si": 0.0}}}, "ground_state": {"method": "r²SCAN", "program": "dft", "energy_above_hull_meV_per_atom": 16, "magnetic_order": "ferromagnetic", "kind_of_order_is_decided_in_this_method": false}, "notes_on_the_results": {"notes": ["Spin–orbit coupling is added to the collinear state by second variation. In r²SCAN the spin moments within atomic spheres are Ca −0.05, Fe1 2.75, Fe2 1.77, Si −0.06 μB.", "The easy axis is c. Spins at right angles to it, along a, cost 0.067 meV per magnetic atom more, so K = 0.343 MJ/m³, to within about 0.037 from the k-points and how they are summed.", "In meV per magnetic atom, the energy along a less that along c is made of +0.113 from spin–orbit coupling in second variation with smearing, +0.001 from removing the smearing and −0.047 from the dipolar fields between the atoms (without a sample's shape). Half the change in each element's spin–orbit energy is Ca −0.001, Fe +0.112, Si +0.000. That splits what two elements cause together equally between them, and would add up to the first part if second order were exact.", "Orbital moments are means over a site's atoms, projected on orthogonalised (Löwdin) atomic orbitals, in second variation, and positive where parallel to the atom's spin.", "The dipolar part is summed over the spin density of the run without spin–orbit coupling. It leaves out each atom's field on itself, taking an atom to be all the points that lie nearest to it.", "In its projected form, r²SCAN sees the spin density only along the direction that is being tested, so a tilt of the spins away from that direction has no exchange field.", "The finest k-mesh has 2,400 points. The directions' energies are summed on it by tetrahedra, which have no smearing but converge more slowly with the k-mesh. The density, the spin and orbital moments and the elements' shares have a Gaussian smearing of 0.1 eV. The PAW data and the cutoff, of 561 eV, are the defaults of the DFT code.", "The remaining notes are on the crystal's structure and ground state.", "The magnetic order is undecided, since the lowest states are too close to rank with confidence."]}, "run_times": {"this_property": ["r²SCAN single point (12 atoms, 300 k-points, spin-polarised): 48 s on 4 vCPUs (Intel Xeon).", "NumPy and SciPy, dipolar sum over the spin density: 15 s on 4 vCPUs (Intel Xeon).", "r²SCAN single point with force-theorem magnetic anisotropy, continued from the converged state (12 atoms, 300 k-points, 2,400-point k-mesh for the non-self-consistent bands, spin-polarised): 8.0 min on 4 vCPUs (Intel Xeon).", "Together these used 36 vCPU-minutes."]}}